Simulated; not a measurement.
{"formula": "Cu2GaAlTe4", "space_group": "I-42m", "property": "electronic permittivity and Born charges", "method": {"name": "HSE06 perturbation theory, with the ions held, on the structure from r²SCAN+rVV10", "program": "dft", "known_error": "In our tests of HSE06 on 19 crystals without moments, the electronic permittivity was typically 2% from the measured one, and at worst 35% too low."}, "notes": ["Those differ slightly, which adds to the error of any difference between the runs, and can by itself fail a check.", "The structure's stability wasn't tested in HSE06.", "The values leave out spin–orbit coupling.", "The remaining notes are on the crystal's structure and ground state.", "r²SCAN+rVV10 puts Cu's and Ag's filled d levels too high, so such a compound's gap is typically 0.6 to 1.1 eV too narrow, and can close.", "With spin–orbit coupling a gap in r²SCAN+rVV10 is usually too narrow, so it needn't be nearer the real one than the gap without."], "caution": "Some of these results are doubtful; see the notes after them.", "values": {"electronic_permittivity": null, "refractive_index": null, "principal_refractive_indices": null, "birefringence": null, "reflectance_below_the_gap": null, "electronic_polarisability_Å3_per_formula_unit": null, "electronic_permittivity_tensor": null, "born_charges_e": null}, "structure": {"cell": {"a": 5.981, "c": 12.055}, "sites": [["Cu", "4d", 0, 0.5, 0.25], ["Ga", "2a", 0, 0, 0], ["Al", "2b", 0, 0, 0.5], ["Te", "8i", 0.2496, 0.2496, 0.3683]], "relaxed_in": "r²SCAN+rVV10", "starting_structure": "a calculated one from the Alexandria database"}, "ground_state": {"method": "r²SCAN+rVV10", "program": "dft", "energy_above_hull_meV_per_atom": 9, "magnetic_order": "none"}, "notes_on_the_results": {"notes": ["The numbers that follow are only as calculated, and are too unsure to count as results. The response to a field didn't converge with the k-points of our usual mesh, and no finer one was run.", "Electronic permittivity ε∞, with the ions held: 8.07 in the plane of a and b and 8.35 along c, with a mean of 8.16. Well below the gap and above the vibrations, the mean gives a refractive index of 2.857, and the birefringence is 0.049, with the higher index for a field along c.", "Born charges in e, as means over directions: Cu +0.73, Ga +2.60, Al +2.41 (principal values +2.02, +2.61 and +2.61), Te −1.62 (principal values −2.33, −1.46 and −1.06).", "Where the gap without exact exchange is narrow or closed, as it is here, HSE06's electronic permittivity can be far off."]}, "run_times": {"this_property": ["HSE06 single point (8 atoms, 36 k-points): 17 s on 16 vCPUs (AMD EPYC).", "HSE06 DFPT permittivity and Born charges with their ground state (8 atoms, 36 k-points): 16 min on 16 vCPUs (AMD EPYC).", "r²SCAN DFPT permittivity and Born charges with their ground state (8 atoms, 36 k-points): 1.9 min on 4 vCPUs (AMD EPYC).", "r²SCAN DFPT permittivity and Born charges with their ground state (8 atoms, 200 k-points, further k-points of its own for the field's response): 47 s on 16 vCPUs (AMD EPYC).", "Together these used 4.6 vCPU-hours."]}}